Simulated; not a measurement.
{"formula": "GaTe0.636Se0.364", "space_group": "P6_3/mmc", "property": "random alloy", "of": {"alloy": "GaTe1-xSex", "x": 0.364}, "method": {"name": "r²SCAN+rVV10 on a special quasirandom cell of 88 atoms, at 0 K and without the entropy of mixing; the gap is HSE06's without spin–orbit coupling, self-consistent on one k-point, plus what a dense mesh adds in the end members, and with degenerate band edges averaged", "program": "The DFT code, and icet 4.0 for the arrangement", "known_error": "In our tests on 150 semiconductors to which it gave 1 to 4 eV, HSE06 missed the measured gap by 0.3 eV on average, and was up to about 1 eV too narrow in ionic ones; in 15 alloys, mostly of tetrahedral semiconductors, its bowing was 0.2 eV off on average."}, "notes": ["The distances are means over each shared site's 3 nearest atoms.", "The formation energy is relative to α-Ga, trigonal Te and trigonal Se."], "values": {"band_gap_eV": 1.27, "band_gap_with_spin_orbit_eV": 1.2, "gap_type": "indirect", "valence_top_at": "Γ", "conduction_bottom_at": "M", "least_direct_gap_eV": 1.51, "bowing_at_this_x_eV": 0.04, "end_members_gaps_in_this_structure_eV": {"GaTe": 0.89, "GaSe": 1.88}, "mixing_energy_meV_per_atom": 13.2, "interaction_parameter_eV_per_shared_site": 0.114, "formation_energy_eV_per_atom": -0.495, "density_g_per_cm3": 5.24, "volume_Å3_per_atom": 28.46, "volume_above_vegards_law_percent": 0.9, "mean_nearest_neighbour_distances_Å": {"Ga–Te": 2.65, "Ga–Se": 2.48}}, "structure": {"cell": {"a": 3.953, "c": 16.828}, "sites": [["Ga", "4f", "1/3", "2/3", 0.1779], [{"Te": 0.636, "Se": 0.364}, "4f", "1/3", "2/3", 0.6052]], "relaxed_in": "r²SCAN+rVV10", "starting_structure": "one between the relaxed GaTe and GaSe, both begun in the structure of GaTe, which is a calculated one from the Materials Project"}, "ground_state": {"method": "r²SCAN+rVV10", "program": "dft", "energy_above_hull_meV_per_atom": 16}, "notes_on_the_results": {"notes": ["The gap with spin–orbit coupling is HSE06's, less the 0.07 eV that the coupling takes from r²SCAN+rVV10's gap in this cell.", "The bowing is of the gap from Γ to M, which is 0.89 eV in GaTe and 1.96 in GaSe.", "The structure is the supercell's average, in GaTe's symmetry, and the atoms lie up to 0.21 Å from its sites. A learned potential took the relaxation's first steps, and DFT finished it."]}, "run_times": {"this_property": ["r²SCAN+rVV10 single point, 2 runs (8 atoms, 72 k-points): 8 s and 11 s (spin-polarised) on 4 vCPUs (AMD EPYC).", "r²SCAN+rVV10 relaxation (8 atoms, 98 k-points, 7 steps): 13 s on 4 vCPUs (AMD EPYC).", "r²SCAN+rVV10 relaxation (8 atoms, 243 k-points, 5 steps): 6 s on 16 vCPUs (AMD EPYC).", "r²SCAN+rVV10 single point with band energies (8 atoms, 128 k-points, bands at 79 k-points): 7 s on 16 vCPUs (AMD EPYC).", "r²SCAN+rVV10 single point with band energies, 2 runs (8 atoms, 128 k-points): 10 s (bands at 10 k-points) and 12 s (bands at 18 k-points) on 4 vCPUs (AMD EPYC).", "r²SCAN+rVV10+SOC single point with band energies (8 atoms, 72 k-points, bands at 9 k-points): 7 s on 16 vCPUs (AMD EPYC).", "The learned potential PET-MAD, first guess at the structure, which DFT may not use (8 atoms): 16 s on 4 vCPUs (AMD EPYC).", "r²SCAN+rVV10 single point, 3 runs (8 atoms): from 10 s (72 k-points, spin-polarised) to 13 s (88 k-points) on 4 vCPUs (AMD EPYC), summing to 34 s.", "r²SCAN+rVV10 relaxation (8 atoms, 72 k-points, 7 steps): 13 s on 4 vCPUs (AMD EPYC).", "r²SCAN+rVV10 relaxation, 2 runs: 7 s (8 atoms, 300 k-points, 5 steps) and 2.9 min (88 atoms, 2×2×2 k-mesh, 6 steps) on 16 vCPUs (AMD EPYC).", "r²SCAN+rVV10 single point with band energies, 4 runs (8 atoms): from 5 s (72 k-points, bands at 8 k-points) to 12 s (72 k-points, bands at 56 k-points) on 4 vCPUs (AMD EPYC), summing to 29 s.", "r²SCAN+rVV10 single point with band energies (88 atoms, 1 k-point, bands at 4 k-points): 40 s on 16 vCPUs (AMD EPYC).", "The learned potential PET-MAD, relaxations of the shaken end members, with the choice of their supercell (88 atoms): 45 s on 4 vCPUs (AMD EPYC).", "HSE06 single point with band energies, 4 runs (8 atoms, bands at 3 k-points): from 19 s (98 k-points) to 29 s (11 k-points) on 16 vCPUs (AMD EPYC), summing to 98 s.", "icet and the learned potential PET-MAD, search for a special quasirandom structure, and its relaxation to start DFT from (88 atoms): 63 s on 4 vCPUs (AMD EPYC).", "r²SCAN+rVV10+SOC single point with band energies, 2 runs (8 atoms, 11 k-points, bands at 3 k-points): 12 to 14 s each on 4 vCPUs (AMD EPYC).", "r²SCAN+rVV10+SOC single point with band energies (88 atoms, 1 k-point, bands at 2 k-points): 2.2 min on 16 vCPUs (AMD EPYC).", "HSE06 single point with unfolded bands (88 atoms, 1 k-point, bands at 2 k-points): 24 min on 32 vCPUs (AMD EPYC).", "Together these used 15 vCPU-hours.", "Of these, the runs added for a random alloy's supercell (methods run: r²SCAN+rVV10, a learned potential, HSE06, r²SCAN+rVV10+SOC) used 15 vCPU-hours.", "A calculation may also rest on runs that weren't added for it.", "Its runs, timed or not, include those on its pure end members."]}}